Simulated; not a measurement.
{"formula": "Ba2AuUS5", "space_group": "Cmc2_1", "property": "orbital make-up of the electronic states", "method": {"name": "r²SCAN+rVV10, with Löwdin's projections of the states", "program": "our DFT code", "known_error": "In our tests on 61 crystals, our DFT code and VASP agreed within 0.05 eV on a centre and 1 point on a share nine times in ten, but another choice of orbitals often changes a share by 10 to 60% of itself, and typically moves a centre by 0.1 eV, or by 0.3 for an early metal's d and 0.7 for a metal's p."}, "notes": ["Our DFT code projects the states on free atoms' orbitals, made orthogonal by Löwdin's method, and our own script averages over energy, so counts and shares are approximate.", "A shell's centre is the mean energy of the middle 80% of its filled states, over all its element's atoms, and its marks are the means around their 10% and 90% points. Its count includes its share of the bonds, so a formally empty shell has one too.", "Energies are from the Fermi level, and states are counted down to −12 eV, or −17 for Ba 5p, U 6d and S 3p. A shell may have gaps between its marks, so its centre is a mean and needn't be a level. Weight in a distant band can pull a mark far out, and the centre too.", "In reality the 5f states of U are much changed by spin–orbit coupling and by correlation, which are left out, so their figures are only a rough guide.", "Densities of states are of both spins, and are converged to about 5%, except beside narrow peaks and in dips. Those at the Fermi level are averaged over about 0.1 eV, so beside a steep edge they take in its tail.", "The rest of the states lies in shells that aren't named, such as most elements' outer s, or in no orbital, as between the atoms. Most metals' empty p shells aren't projected on, so their neighbours' counts and shares take in part of that weight.", "The empty d shell of Ba is projected on for the shares, and not for the counts.", "The d shells of Ba and U are wide enough to take in part of the neighbours' states, so their weight in the filled states and at the Fermi level can be too high.", "These states are calculated without spin–orbit coupling, which would split Au 5d and Ba 5p.", "The remaining notes are on the crystal's structure and ground state.", "A partly filled 5f shell has several states in r²SCAN, and a calculation can end in one that is up to 0.1 eV per atom above the lowest, with another gap and another ranking of the magnetic orders.", "The ground state's moments on uranium are the spins alone, without the orbital moments that spin–orbit coupling brings. The real moments on uranium, and their order, may be quite different, or they may vanish.", "r²SCAN puts the filled 5f levels of uranium too high and the empty ones too low, which can close a gap, and then makes its magnetic order unreliable.", "r²SCAN+rVV10 can give a metal moments that are too large, or that the real one lacks, and can choose the wrong order."], "structure": {"cell": {"a": 4.093, "b": 17.918, "c": 12.654}, "sites": [["Ba", "4a", 0, 0.1146, 0], ["Ba", "4a", 0, 0.1209, 0.3698], ["Au", "4a", 0, 0.4551, 0.2495], ["U", "4a", 0, 0.198, 0.6778], ["S", "4a", 0, 0.0529, 0.6429], ["S", "4a", 0, 0.2948, 0.0386], ["S", "4a", 0, 0.3008, 0.3187], ["S", "4a", 0, 0.3427, 0.6827], ["S", "4a", 0, 0.4983, 0.9263]], "relaxed_in": "r²SCAN+rVV10", "starting_structure": "a calculated one from the Alexandria database"}, "values": {"filled_shells": {"Ba 5p": {"electrons_per_atom": 6.0, "centre_eV": -12.54, "lower_mark_eV": -13.4, "upper_mark_eV": -11.3}, "Au 5d": {"electrons_per_atom": 9.5, "centre_eV": -3.65, "lower_mark_eV": -5.1, "upper_mark_eV": -1.2}, "U 6d": {"electrons_per_atom": 2.6, "centre_eV": null, "lower_mark_eV": null, "upper_mark_eV": -2.1}, "U 5f": {"electrons_per_atom": 2.8, "centre_eV": -1.19, "lower_mark_eV": -2.8, "upper_mark_eV": -0.2}, "S 3p": {"electrons_per_atom": 4.8, "centre_eV": -2.6, "lower_mark_eV": -4.6, "upper_mark_eV": -1.1}}, "states_at_the_fermi_level_per_eV_per_atom": 0.35, "mean_states_per_eV_per_atom_in_ranges_from_the_fermi_level": {"−1.5 to 0 eV": 0.62, "−0.3 to 0 eV": 0.38, "0 to 0.3 eV": 0.22, "0 to 1.5 eV": 0.51}, "shares_at_the_fermi_level_percent": {"U 5f": 49, "S 3p": 28, "Au 5d": 13, "U 6d": 3, "Ba 5d": 3, "the rest": 3}, "states_at_the_fermi_level_per_eV_per_atom_of_its_element": {"Ba 5d": 0.043, "Au 5d": 0.42, "U 6d": 0.11, "U 5f": 1.56, "S 3p": 0.18}}, "ground_state": {"method": "r²SCAN+rVV10", "program": "our DFT code", "energy_above_hull_meV_per_atom": 26, "magnetic_order": "ferromagnetic"}, "notes_on_the_results": {"notes": ["Part of U 6d lies far down, among the s bands, which pull its lower mark down to −12.9 eV, and can pull its centre too, which comes out at −5.02 eV, so neither is given as a value.", "Within 1.5 eV of the Fermi level the density of states, per eV and atom and averaged over about 0.1 eV, is highest (1.50) at +1.45 eV. Within 1.5 eV of the Fermi level it is lowest (0.056) at +0.50 eV."]}, "run_times": {"this_property": ["Our DFT code, r²SCAN+rVV10 single point with density of states, 2 runs (18 atoms, 243 k-points, 1,734-point k-mesh for the density of states, spin-polarised): 16 to 21 min each on 16 vCPUs (Intel Xeon).", "Of these, the runs added for the analysis of the shells (methods run: r²SCAN+rVV10) used 4.4 vCPU-hours.", "Of these, the runs added for the analysis of the Fermi level (methods run: r²SCAN+rVV10) used 5.6 vCPU-hours.", "A calculation may also rest on runs that weren't added for it."]}}